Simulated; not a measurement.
{"formula": "MgBeSn2As4", "space_group": "I-4", "property": "band gap", "method": {"name": "HSE06, without phonons or spin–orbit coupling, but for the values that name the coupling", "program": "dft", "known_error": "In our tests on 150 semiconductors to which it gave 1 to 4 eV, HSE06 missed the measured gap by 0.3 eV on average, and was up to about 1 eV too narrow in ionic ones."}, "notes": ["The change that spin–orbit coupling makes to the gap is from HSE06 made self-consistent with it.", "In our tests on 16 gaps under 4 eV, HSE06 with the coupling was 0.2 eV narrower than measured on average, and it can be 1 eV narrower in an ionic crystal."], "values": {"band_gap_eV": 1.27, "gap_type": "direct", "valence_top_at": "Γ", "conduction_bottom_at": "Γ", "least_direct_gap_eV": 1.27, "band_gap_with_spin_orbit_eV": 1.15, "least_direct_gap_with_spin_orbit_eV": 1.15}, "structure": {"cell": {"a": 5.788, "c": 11.727}, "sites": [["Mg", "2a", 0, 0, 0], ["Be", "2c", 0, 0.5, 0.25], ["Sn", "2b", 0, 0, 0.5], ["Sn", "2d", 0, 0.5, 0.75], ["As", "8g", 0.2216, 0.2729, 0.1341]], "relaxed_in": "r²SCAN+rVV10", "starting_structure": "a calculated one from the Open Quantum Materials Database"}, "ground_state": {"method": "r²SCAN+rVV10", "program": "dft", "energy_above_hull_meV_per_atom": 23, "band_gap_eV": 0.92, "band_gap_with_spin_orbit_eV": 0.82, "magnetic_order": "none"}, "run_times": {"this_property": ["HSE06 single point with band energies (8 atoms, 75 k-points, bands at 2 k-points): 35 s on 16 vCPUs (AMD EPYC).", "HSE06 single point (8 atoms, 16 k-points): 11 s on 16 vCPUs (AMD EPYC).", "HSE06+SOC single point (8 atoms, 16 k-points): 80 s on 16 vCPUs (AMD EPYC).", "Together these used 34 vCPU-minutes."]}}